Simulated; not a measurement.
{"formula": "SrRuO3", "space_group": "C222_1", "property": "surface energy and work function", "of": {"face": "(0 1 0)", "termination": "half a plane of Sr2O2, with 2 O at 0.86 Å beneath it as cut"}, "method": {"name": "r²SCAN on a slab", "program": "dft", "known_error": "In our r²SCAN tests on four faces of Fe and Ni, work functions were 0.25 to 1.0 eV too low, and Fe's mean surface energy matched measurement; other magnets' are untested."}, "notes": ["Those differ slightly, which adds to the error of any difference between the runs, and can by itself fail a check.", "The slab was started in the crystal's magnetic order, and no other was tried at the face.", "The surface stress is rough: in our test on one face of a metal, it went from 0.8 to 1.9 N/m with the mesh and the thickness.", "The moments are sizes, for each element's outermost atoms, however deep those lie. Each is within a sphere whose radius is about 0.4 of its atom's shortest bond, so a change in that bond at the face changes the value by that alone.", "The cut leaves half of one plane on each side, and a face that ends in a whole plane can have very different values.", "The cut breaks 26.6 Sr–O (2.61 to 2.94 Å) and 3.8 Ru–O (1.98 Å) bonds per nm², besides 3.8 Sr–O (3.20 Å) contacts, for the two new faces together.", "The slab is bare and stoichiometric. A learned potential (PET-OMat) chose its cut and starting positions, from which r²SCAN relaxed it, with its middle held. A reconstruction may have been missed, and no other thickness was tried.", "The remaining notes are on the crystal's structure and ground state.", "Without a U, r²SCAN can turn an insulating oxide or halide with moments into a metal.", "r²SCAN can give a metal moments that are too large, or that the real one lacks, and can choose the wrong order."], "caution": "The crystal's structure or ground state is in some doubt; see the notes after the results.", "values": {"surface_energy_J_per_m2": 1.07, "work_function_eV": 3.02, "tensile_surface_stress_averaged_over_directions_N_per_m": 0.0, "outer_atoms_move_out_from_slab_middle_A": {"Sr": -0.35, "O": -0.23}, "moment_within_spheres_of_topmost_atoms_μB": {"Ru": {"least": 0.71, "greatest": 1.08}}, "their_moment_within_spheres_in_the_crystal_μB": {"Ru": 0.87}}, "measured": ["Measured on SrRuO3 (perovskite, Pnma): work function 5.2 eV."], "structure": {"cell": {"a": 5.597, "b": 9.635, "c": 9.388}, "sites": [["Sr", "4a", 0.0328, 0, 0], ["Sr", "4b", 0, 0.3454, 0.25], ["Ru", "8c", 0.0365, 0.3309, 0.8828], ["O", "4a", 0.5765, 0, 0], ["O", "4b", 0, 0.8308, 0.25], ["O", "8c", 0.1731, 0.2492, 0.4723], ["O", "8c", 0.2368, 0.4104, 0.7231]], "relaxed_in": "r²SCAN", "starting_structure": "a calculated one from the Open Quantum Materials Database", "slab": {"atoms": 60, "thickness_A": 14.5, "surface_cell": {"a": 5.6, "b": 9.39, "gamma": 90.0}}}, "ground_state": {"method": "r²SCAN", "program": "dft", "energy_above_hull_meV_per_atom": 27, "magnetic_order": "antiferromagnetic"}, "notes_on_the_results": {"notes": ["Another cut of this face gives 1.15 J/m², as the mean of its two sides.", "The remaining notes are on the crystal's structure and ground state.", "The crystal lies 27 meV per atom above another structure of this formula, one from the Materials Project in space group Pnma.", "The ground state leaves out spin–orbit coupling, which is strong on Ru, and can change or remove the moments, and with them the order and any gap."]}, "run_times": {"this_property": ["The learned potential PET-OMat, first guess at the structure, which DFT may not use (20 atoms): 8 s on 4 vCPUs (Intel Xeon).", "The learned potential PET-OMat, screening and relaxations of candidate slabs, 3 runs (at most 96 atoms): from 72 s (1 face) to 5.0 min (12 faces) on 16 vCPUs (AMD EPYC), summing to 9.1 min.", "r²SCAN relaxation in a fixed cell, 3 runs (60 atoms, 28 k-points, spin-polarised, cell with vacuum): from 5.3 min (6 steps) to 7.2 min (8 steps) on 16 vCPUs (AMD EPYC), summing to 19 min.", "r²SCAN single point, 8 runs (spin-polarised): from 1.9 min (20 atoms, 700 k-points) to 8.8 min (60 atoms, 60 k-points, cell with vacuum) on 16 vCPUs (AMD EPYC), summing to 41 min.", "r²SCAN single point, 2 runs (80 atoms, 60 k-points, spin-polarised, cell with vacuum): 6.9 to 7.3 min each on 32 vCPUs (AMD EPYC).", "r²SCAN relaxation in a fixed cell, with its SCF unconverged (40 atoms, 49 k-points, spin-polarised, cell with vacuum): 14 min on 16 vCPUs (AMD EPYC).", "r²SCAN relaxation in a fixed cell (40 atoms, 49 k-points, spin-polarised, cell with vacuum, 18 steps): 2.1 h on 32 vCPUs (AMD EPYC).", "r²SCAN relaxation in a fixed cell, 2 runs (80 atoms, 28 k-points, spin-polarised, cell with vacuum): 2.5 h (11 steps) and 3.2 h (17 steps) on 16 vCPUs (AMD EPYC).", "Together these used 186 vCPU-hours.", "These runs were for 6 cuts of its faces together."]}}